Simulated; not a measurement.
{"material": "amorphous SiO₂/largely crystalline HfO₂ with an oxide layer of 50% In and 50% Ti", "family": "dipole layers between amorphous silica and largely crystalline hafnia", "design": {"dopant": "In", "codopant": "Ti", "share": 50}, "added_cations_1e14_per_cm2": {"In": 3.63, "Ti": 3.63}, "method": "Learned potentials made this structure. NEP89 quenched the two films, and PET-MAD relaxed them, and then, with every mass set to 25 u, melted the middle of the stack at 5000 K, held it at 3200 K for 4.5 ps, cooled it to 1400 K in 9 ps and then to 100 K, and relaxed it. r²SCAN at 500 eV (PAW, Γ point, dipole correction) then relaxed it for up to 12 steps, towards 0.12 eV/Å. Atoms tagged 0 stayed where the potentials put them, and those tagged 2 moved as one body. The undoped stacks' and crystalline oxides' values were calculated beforehand in the DFT code, with the same PAW files. A threshold shift is the vacuum step of a blank, which is the same stack with a layer of HfO₂, less this stack's.", "check_against_measurements": "This method missed its check: for six elements, differences between mean shifts were 0.32 V off, where 0.25 was allowed and predicting no change gives 0.44. That supports a large change's direction, and not its size. The other quantities are unchecked. No measured shift was compared for In. Measured with Ti alone, in other stacks: about +0.25 V for 1 nm of its oxide (Maeng et al., Applied Physics Letters 96, 082905, 2010).", "limits": "There is no silicon channel, gate metal or fixed charge, and the layer was put at the interface by hand. The potentials have no explicit long-range electrostatics. PET-MAD's energies favour large dipoles more than r²SCAN's do, so it probably exaggerates differences between layers. The slab's free faces can set its gap. The melt's height is fixed by an assumed volume for each oxide, which the added thickness mostly repeats.", "note": "This is one small glass. Its step scatters from glass to glass by 0.6 to 1.2 V, depending on the layer, so only the mean of many is a prediction. A state's shares are as the DFT code divides it among the atoms, and another division would give other shares.", "zero_of_the_shifts": "The blank only adds HfO₂ to HfO₂, which should shift nothing, yet its vacuum step lies 0.26 ± 0.05 V from that of the stack with no layer, for an unknown cause. So the zero of these shifts is unsure by about that much, and those from the blank were mostly more negative than the measured ones. This layer's mean shift is negative from the blank and positive from the stack with no layer, so the calculation doesn't show which way it moves a threshold.", "threshold_shift_of_all_cells_V": {"mean": -0.048, "standard_error": 0.059, "cells": 126, "mean_from_the_stack_with_no_layer": 0.223}, "r2SCAN": {"vacuum_step_hafnia_less_silica_eV": -2.322, "slab_gap_eV": 3.254, "highest_filled_state_shares": {"O": 0.96, "Si": 0.03, "Hf": 0.0, "In": 0.01, "Ti": 0.0}, "lowest_empty_state_shares": {"O": 0.24, "Si": 0.01, "Hf": 0.03, "In": 0.06, "Ti": 0.66}, "threshold_shift_V": 0.696, "largest_force_left_eV_per_angstrom": 0.091, "dopants": {"In": {"effective_coordination_number": 4.58, "oxygen_bond_angstrom": 2.128, "share_of_its_oxygens_on_Si": 0.35, "share_of_its_oxygens_on_Hf": 0.59}, "Ti": {"effective_coordination_number": 4.18, "oxygen_bond_angstrom": 1.865, "share_of_its_oxygens_on_Si": 0.47, "share_of_its_oxygens_on_Hf": 0.47}}, "Si_O_Si_bridges": 41, "oxygens_on_one_Si": 14, "O_O_bonds": 0}, "structure_from_the_learned_potentials": {"cell_angstrom": [10.5, 10.5, 29.0], "elements": "O Si O O O O O O O O O O O Si Si Si O O Si Si O O O O Si Si O Si Si O Si O Si O O O O Si O Si Si O O O Si O O O O O Si O O O O O O O Si O Si O Si O O Si Si Si Si O O O O Hf O O O Hf O O O Hf O O Hf O O Hf Hf O O Hf O O O O Hf O O O O Hf Hf O Hf O Hf Hf O Hf O O O Hf O O Hf O O Hf O O O Hf Hf O Hf O O O O Hf Hf O O Hf O O O O O Hf O O O O O In O O O In Ti O O Ti Ti O In O O O Ti In O O", "tags": "1001100011101111001100100000111001101100011111010110100111100001110011001211212221112211222111111221212222212112122211212211211122122112211122211111111111111111111111", "positions_angstrom": [[7.502, 7.496, 12.075], [8.002, 7.991, 6.077], [7.133, 3.147, 7.448], [7.812, 6.592, 9.431], [1.144, 4.839, 10.039], [8.863, 3.274, 5.54], [6.727, 7.056, 5.691], [1.797, 2.548, 8.527], [9.728, 5.733, 11.849], [5.242, 3.26, 14.188], [3.856, 4.982, 12.321], [3.029, 1.208, 6.613], [8.567, 10.216, 11.886], [4.733, 9.495, 12.543], [1.045, 3.944, 13.862], [3.859, 3.616, 14.921], [7.755, 9.486, 5.416], [6.931, 1.698, 5.192], [4.707, 4.403, 11.117], [2.104, 9.053, 11.689], [6.109, 5.636, 7.824], [7.339, 0.576, 7.552], [10.042, 1.209, 10.316], [2.779, 5.827, 8.429], [5.842, 5.8, 6.236], [6.678, 1.872, 8.319], [9.803, 2.257, 7.996], [6.895, 0.259, 5.993], [4.337, 8.972, 9.625], [0.824, 3.75, 12.283], [10.499, 4.503, 11.117], [10.271, 7.116, 8.208], [10.006, 3.238, 6.678], [0.737, 9.906, 11.64], [5.747, 3.272, 11.676], [5.298, 10.439, 5.995], [5.683, 5.472, 10.422], [6.455, 3.363, 13.128], [10.113, 4.796, 7.124], [2.876, 5.554, 6.829], [8.895, 7.682, 8.867], [7.567, 1.988, 9.654], [7.514, 2.161, 13.381], [5.171, 9.569, 10.949], [8.659, 8.616, 11.778], [6.716, 5.549, 15.873], [8.03, 8.326, 7.662], [3.687, 3.782, 9.995], [1.516, 6.285, 6.244], [3.177, 9.965, 12.54], [10.029, 0.47, 11.739], [4.183, 9.732, 8.161], [5.653, 10.281, 13.629], [0.881, 2.665, 6.028], [4.234, 6.1, 6.106], [9.265, 8.449, 10.253], [0.169, 4.5, 16.852], [2.822, 8.788, 10.213], [2.365, 4.234, 9.198], [3.01, 3.944, 6.636], [10.464, 6.344, 6.785], [6.355, 4.455, 5.421], [4.367, 0.51, 7.199], [9.366, 3.693, 10.314], [10.126, 1.419, 13.031], [6.215, 6.397, 9.239], [2.219, 2.569, 6.947], [7.271, 3.165, 5.836], [9.186, 2.296, 9.517], [5.252, 7.7, 9.215], [9.401, 7.14, 5.778], [5.075, 1.674, 8.101], [7.444, 9.926, 19.85], [9.138, 10.072, 23.381], [2.08, 1.83, 18.141], [9.135, 7.277, 18.196], [5.637, 8.608, 21.987], [8.981, 5.874, 19.618], [2.138, 0.831, 21.801], [2.138, 3.357, 21.989], [7.388, 0.865, 23.756], [7.492, 8.622, 18.256], [3.878, 2.838, 16.313], [0.368, 7.308, 20.118], [7.387, 7.49, 22.277], [3.886, 6.116, 23.748], [5.744, 1.997, 18.222], [2.197, 0.482, 19.689], [2.138, 10.074, 23.382], [3.889, 8.924, 23.808], [9.136, 0.826, 21.798], [5.689, 0.514, 19.66], [9.278, 2.19, 18.316], [2.429, 3.193, 14.251], [2.146, 9.521, 18.154], [7.361, 7.237, 20.12], [7.453, 3.084, 18.409], [3.888, 0.866, 23.752], [2.138, 8.606, 21.99], [1.69, 6.918, 17.871], [5.638, 6.082, 21.796], [1.929, 6.002, 19.657], [3.887, 2.241, 22.281], [9.137, 3.352, 21.992], [5.638, 4.825, 23.377], [7.384, 3.676, 23.807], [3.886, 7.492, 22.279], [0.6, 3.233, 18.452], [7.386, 8.924, 23.804], [8.7, 4.608, 15.907], [7.45, 1.931, 20.13], [0.389, 3.673, 23.807], [7.26, 4.582, 19.935], [5.638, 10.075, 23.381], [9.139, 8.603, 21.989], [0.385, 6.114, 23.757], [9.207, 0.638, 19.686], [3.904, 1.958, 20.1], [9.141, 6.075, 21.796], [3.886, 2.946, 18.232], [2.132, 6.08, 21.798], [3.888, 3.675, 23.807], [8.387, 4.814, 17.872], [0.329, 8.594, 18.357], [0.387, 7.486, 22.282], [7.387, 4.742, 13.316], [5.765, 5.934, 19.706], [3.838, 6.895, 19.924], [0.388, 8.923, 23.808], [7.387, 6.117, 23.748], [5.947, 7.091, 18.073], [2.137, 4.824, 23.38], [7.386, 2.238, 22.282], [2.472, 4.3, 18.785], [5.118, 4.69, 18.138], [0.388, 2.238, 22.281], [5.637, 3.358, 21.986], [0.395, 9.976, 19.91], [4.379, 7.71, 16.214], [9.198, 6.285, 14.829], [5.64, 0.832, 21.8], [9.138, 4.823, 23.381], [0.385, 0.863, 23.752], [0.464, 1.996, 20.179], [1.845, 7.663, 12.429], [9.416, 8.254, 13.257], [0.149, 8.347, 16.137], [3.203, 6.525, 13.398], [0.174, 4.757, 19.729], [5.752, 9.735, 17.931], [9.183, 9.839, 18.035], [3.988, 8.537, 18.195], [8.486, 6.218, 13.046], [3.91, 5.254, 15.273], [10.1, 3.497, 14.565], [5.226, 5.936, 16.582], [8.947, 1.836, 14.402], [4.756, 7.971, 13.295], [0.78, 6.342, 16.038], [9.091, 0.088, 15.044], [1.381, 5.529, 14.248], [8.001, 2.778, 16.043], [9.204, 8.816, 15.078], [5.701, 8.869, 15.089], [3.984, 9.908, 19.894], [7.559, 8.538, 15.995]]}, "structure_after_r2SCAN": {"cell_angstrom": [10.5, 10.5, 29.0], "elements": "O Si O O O O O O O O O O O Si Si Si O O Si Si O O O O Si Si O Si Si O Si O Si O O O O Si O Si Si O O O Si O O O O O Si O O O O O O O Si O Si O Si O O Si Si Si Si O O O O Hf O O O Hf O O O Hf O O Hf O O Hf Hf O O Hf O O O O Hf O O O O Hf Hf O Hf O Hf Hf O Hf O O O Hf O O Hf O O Hf O O O Hf Hf O Hf O O O O Hf Hf O O Hf O O O O O Hf O O O O O In O O O In Ti O O Ti Ti O In O O O Ti In O O", "tags": "1001100011101111001100100000111001101100011111010110100111100001110011001211212221112211222111111221212222212112122211212211211122122112211122211111111111111111111111", "positions_angstrom": [[7.512, 7.519, 12.048], [8.002, 7.991, 6.077], [7.133, 3.147, 7.448], [7.843, 6.565, 9.431], [1.11, 4.842, 9.932], [8.863, 3.274, 5.54], [6.727, 7.056, 5.691], [1.797, 2.548, 8.527], [9.759, 5.746, 11.751], [5.342, 3.081, 13.98], [3.911, 4.835, 12.293], [3.029, 1.208, 6.613], [8.65, 10.212, 11.882], [4.784, 9.476, 12.469], [1.097, 3.798, 13.672], [3.916, 3.424, 14.646], [7.755, 9.486, 5.416], [6.931, 1.698, 5.192], [4.738, 4.349, 11.026], [2.17, 8.988, 11.654], [6.109, 5.636, 7.824], [7.339, 0.576, 7.552], [10.074, 1.23, 10.297], [2.779, 5.827, 8.429], [5.842, 5.8, 6.236], [6.678, 1.872, 8.319], [9.803, 2.257, 7.996], [6.895, 0.259, 5.993], [4.396, 8.963, 9.596], [0.797, 3.66, 12.107], [10.477, 4.494, 11.003], [10.271, 7.116, 8.208], [10.006, 3.238, 6.678], [0.806, 9.828, 11.49], [5.808, 3.203, 11.479], [5.298, 10.439, 5.995], [5.662, 5.504, 10.414], [6.547, 3.249, 12.916], [10.113, 4.796, 7.124], [2.876, 5.554, 6.829], [8.895, 7.682, 8.867], [7.571, 1.942, 9.65], [7.646, 2.072, 13.118], [5.219, 9.622, 10.885], [8.689, 8.614, 11.746], [6.766, 5.388, 15.632], [8.03, 8.326, 7.662], [3.694, 3.767, 9.921], [1.516, 6.285, 6.244], [3.221, 9.93, 12.49], [10.133, 0.414, 11.667], [4.183, 9.732, 8.161], [5.695, 10.245, 13.572], [0.881, 2.665, 6.028], [4.234, 6.1, 6.106], [9.268, 8.47, 10.223], [0.193, 4.348, 16.67], [2.916, 8.663, 10.215], [2.362, 4.224, 9.15], [3.01, 3.944, 6.636], [10.464, 6.344, 6.785], [6.355, 4.455, 5.421], [4.367, 0.51, 7.199], [9.303, 3.705, 10.253], [10.336, 1.299, 12.992], [6.244, 6.398, 9.228], [2.219, 2.569, 6.947], [7.271, 3.165, 5.836], [9.173, 2.281, 9.498], [5.342, 7.731, 9.175], [9.401, 7.14, 5.778], [5.075, 1.674, 8.101], [7.452, 9.71, 19.585], [9.162, 9.829, 23.11], [2.108, 1.618, 17.862], [9.179, 7.062, 17.937], [5.662, 8.366, 21.716], [9.021, 5.65, 19.359], [2.162, 0.589, 21.53], [2.163, 3.114, 21.718], [7.413, 0.623, 23.486], [7.525, 8.389, 18.012], [3.916, 2.598, 16.022], [0.398, 7.073, 19.861], [7.411, 7.247, 22.006], [3.91, 5.874, 23.477], [5.774, 1.764, 17.938], [2.216, 0.278, 19.416], [2.162, 9.831, 23.111], [3.913, 8.681, 23.537], [9.16, 0.583, 21.527], [5.71, 0.294, 19.381], [9.301, 1.997, 18.07], [2.472, 3.004, 14.0], [2.171, 9.332, 17.9], [7.4, 7.01, 19.857], [7.469, 2.877, 18.143], [3.912, 0.623, 23.481], [2.162, 8.364, 21.719], [1.761, 6.724, 17.64], [5.663, 5.84, 21.525], [1.96, 5.766, 19.398], [3.912, 1.998, 22.01], [9.162, 3.109, 21.721], [5.662, 4.583, 23.106], [7.409, 3.433, 23.536], [3.911, 7.25, 22.008], [0.636, 3.026, 18.197], [7.411, 8.681, 23.533], [8.736, 4.451, 15.687], [7.462, 1.708, 19.86], [0.413, 3.43, 23.536], [7.294, 4.357, 19.705], [5.663, 9.832, 23.11], [9.164, 8.36, 21.718], [0.409, 5.871, 23.486], [9.226, 0.425, 19.414], [3.935, 1.739, 19.822], [9.166, 5.833, 21.525], [3.917, 2.721, 17.928], [2.156, 5.838, 21.527], [3.913, 3.433, 23.536], [8.384, 4.627, 17.64], [0.366, 8.387, 18.125], [0.412, 7.244, 22.011], [7.443, 4.639, 13.145], [5.806, 5.7, 19.443], [3.871, 6.67, 19.684], [0.413, 8.68, 23.538], [7.412, 5.874, 23.478], [5.978, 6.873, 17.831], [2.162, 4.582, 23.109], [7.411, 1.996, 22.012], [2.512, 4.074, 18.525], [5.162, 4.46, 17.883], [0.412, 1.995, 22.01], [5.662, 3.115, 21.716], [0.418, 9.763, 19.664], [4.398, 7.499, 15.971], [9.268, 6.145, 14.664], [5.665, 0.589, 21.529], [9.162, 4.581, 23.11], [0.41, 0.621, 23.482], [0.5, 1.769, 19.907], [1.885, 7.636, 12.464], [9.491, 8.191, 13.167], [0.231, 8.204, 15.95], [3.299, 6.451, 13.28], [0.212, 4.53, 19.492], [5.768, 9.502, 17.633], [9.211, 9.627, 17.793], [3.984, 8.295, 17.939], [8.488, 6.166, 12.931], [3.962, 5.041, 15.08], [10.157, 3.367, 14.408], [5.265, 5.738, 16.335], [9.015, 1.704, 14.22], [4.829, 7.928, 13.153], [0.813, 6.182, 15.812], [9.119, -0.008, 14.939], [1.462, 5.362, 14.068], [8.024, 2.626, 15.821], [9.266, 8.726, 14.959], [5.73, 8.805, 15.005], [4.01, 9.687, 19.621], [7.613, 8.35, 15.8]]}, "run_times": ["melt and quench of 2 cells with the learned potential PET-MAD, 64 runs (166 atoms): 2,006 to 6,057 s each on 4 vCPUs (AMD EPYC, Intel Xeon).", "r²SCAN relaxation, 127 runs (166 atoms): 87 to 971 s each on 16 vCPUs (AMD EPYC, Intel Xeon).", "HSE06 single point, 4 runs (166 atoms): 554 to 1,938 s each on 16 vCPUs (AMD EPYC, Intel Xeon)."]}